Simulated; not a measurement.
{"formula": "NaTlZnI4", "space_group": "P2_1/m", "property": "electric field gradients and quadrupole couplings", "method": {"name": "r²SCAN+rVV10", "program": "dft", "known_error": "In our tests on 74 crystals, 83 quadrupole couplings of various elements lay typically 10% from the measured ones, and within 25% four times in five, though small ones can be far off."}, "notes": ["The gradients are for atoms at rest. Vzz is the tensor's principal value of largest size. A coupling is the size of eQVzz/h, for the isotope's tabulated quadrupole moment Q (Stone, IAEA, INDC(NDS)-0833, 2021). A site's number counts its element's sites in the structure's order.", "Spin–orbit coupling is left out, which can move the gradients at and beside Tl and I. In our tests it moved some heavy elements' by next to nothing, and Bi's in Bi₂Se₃ by over half.", "We haven't compared a gradient at Tl with measurement, so the known error doesn't cover it.", "The remaining notes are on the crystal's structure and ground state.", "Without spin–orbit coupling, the gap in r²SCAN+rVV10 of a halide of Tl or Pb is typically about 10% too narrow.", "With spin–orbit coupling a gap in r²SCAN+rVV10 is usually too narrow, so it needn't be nearer the real one than the gap without."], "caution": "Some of these results are doubtful; see the notes after them.", "structure": {"cell": {"a": 7.453, "b": 7.938, "c": 9.113, "beta": 107.17}, "sites": [["Na", "2e", 0.2384, 0.25, 0.0648], ["Tl", "2e", 0.2221, 0.25, 0.5536], ["Zn", "2e", 0.7738, 0.25, 0.1842], ["I", "2e", 0.5578, 0.25, 0.9036], ["I", "2e", 0.5859, 0.25, 0.3829], ["I", "4f", -0.0078, 0.005, 0.767]], "relaxed_in": "r²SCAN+rVV10", "starting_structure": "a calculated one from the Alexandria database"}, "values": {"sites": {"Na": {"Vzz_1e21_V_per_m2": 0.4, "asymmetry": 1.0, "isotope": "23Na", "quadrupole_coupling_size_MHz": 0.996, "highest_NQR_line_MHz": 0.575}, "Tl": {"Vzz_1e21_V_per_m2": -6.22, "asymmetry": 0.1}, "Zn": {"Vzz_1e21_V_per_m2": 0.89, "asymmetry": 0.14, "isotope": "67Zn", "quadrupole_coupling_size_MHz": 2.63, "highest_NQR_line_MHz": 0.786}, "I1": {"Vzz_1e21_V_per_m2": 38.7, "asymmetry": 0.18, "Vzz_axis": "towards a neighbouring Zn", "isotope": "127I", "quadrupole_coupling_size_MHz": 643, "highest_NQR_line_MHz": 192}, "I2": {"Vzz_1e21_V_per_m2": 36.1, "asymmetry": 0.12, "Vzz_axis": "towards a neighbouring Zn", "isotope": "127I", "quadrupole_coupling_size_MHz": 600, "highest_NQR_line_MHz": 180}, "I3": {"Vzz_1e21_V_per_m2": 21.7, "asymmetry": 0.05, "Vzz_axis": "towards a neighbouring Zn", "isotope": "127I", "quadrupole_coupling_size_MHz": 362, "highest_NQR_line_MHz": 108}}}, "ground_state": {"method": "r²SCAN+rVV10", "program": "dft", "energy_above_hull_meV_per_atom": 23, "magnetic_order": "none"}, "notes_on_the_results": {"notes": ["By Löwdin's projections, I1's p orbital along the axis of Vzz holds 1.69 electrons, and the two across it 1.93 each on average; I2's p orbital along the axis of Vzz holds 1.70 electrons, and the two across it 1.91 each on average; I3's p orbital along the axis of Vzz holds 1.77 electrons, and the two across it 1.85 each on average. These counts move charge from anions to cations, so they compare only between sites with like neighbours, and to about 0.03 electron. In our tests such counts followed large changes of a gradient, but not always those of about 10%.", "Where the asymmetry is near 1, Vzz's sign and axis say little."]}, "run_times": {"this_property": ["r²SCAN+rVV10 single point with electric field gradients (14 atoms, 80 k-points): 17 s on 16 vCPUs (Intel Xeon).", "r²SCAN+rVV10 single point (14 atoms, 80 k-points): 10 s on 16 vCPUs (AMD EPYC).", "Together these used 7.2 vCPU-minutes."]}}